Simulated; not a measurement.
{"material": "amorphous AlN", "defect": "interstitial H", "method": "These results are calculated by density functional theory, in the hybrid HSE06 unless a key names another functional. The film is modelled by 6 periodic cells, with no surface, which were chosen from 12 for a low energy and a wide gap. First the learned potential PET-MAD-S 1.6 quenched them from the melt at about 100 K/ps, with springs to keep hot anions from pairing. r²SCAN then aged each by keeping whichever of over 100 local disturbances lowered it, and r²SCAN+rVV10 relaxed it to zero stress. Plain r²SCAN then relaxed its atoms once more. Each site is a random hollow of a cell. The film only relaxes about the defect, and isn't melted or annealed with it, so an impurity that was there during growth may be bonded otherwise. The search can move the defect by a bond or more, and to another place at each charge. Our plane-wave PAW DFT code relaxed each charge at fixed volume and spin, first in r²SCAN (500 eV) from distorted starts and from the neighbouring charges' structures, and then in HSE06 (450 eV) from the best of those, at the k-point (¼, ¼, ¼), with Γ too for the band edges. Spin–orbit coupling and zero-point motion are left out. Charged cells have Kumagai and Oba's correction, and vertical levels that of Gake et al., both in our own code, with the film's dielectric constants from perturbation theory in r²SCAN, at Γ in one to three of its cells.", "known_error": "In our tests, mostly on vacancies, H and main-group guests in oxides and nitrides, a site's thermodynamic level in HSE06 moved by 0.05 eV in VASP at the same structures (root mean square), by 0.2 in a cell four times as large, and by 0.2 with 60% more starts, which moved a mean of six sites by 0.1. Most hardly moved, and a few by 1 eV or more. Those starts moved HSE06's vertical levels by 0.4 eV, and formation energies in both HSE06 and r²SCAN by 0.2, apart from two sites in Si₃N₄. Where we compared them, HSE06's gaps of such cells lay from about 1.5 eV under measured ones (SiO₂ and AlN) to about 1 over (Nb₂O₅), so whether a level near an edge is in a real film's gap isn't settled.", "check_against_measurements": "We found no measured level of an identified defect in an amorphous nitride. In HSE06, eleven vertical levels in amorphous oxides were 0.9 eV from measured absorption, photoemission and detrapping energies (root mean square), which misses our bar of 0.6, though an absorption also has the attraction that these leave out. The error in a change was 1.2 eV, against 2.1 for predicting none. HSE06's thermodynamic levels in two silicate glasses failed against redox potentials in melts: under 80% of pairs were in order, and changes were worse than predicting none. A melt compensates each charge and these cells don't, and the errors follow the defect's charge, by about 1 eV for each unit.", "definitions": "A level is the Fermi level at which two relaxed charges are equal in energy, whatever barrier lies between them. A vertical level keeps the atoms of its first charge, and has no attraction between electron and hole. Each method's edges are its own highest filled and lowest empty levels of the same cell with nothing added. They can be tail states, and they and the film's own traps can lie on the miscoordinated atoms that a fast quench leaves. U is the level at which a charge gains an electron less that at which it loses one. It is given only at sites where every carrier is on or beside the defect, so its mean needn't be the difference of the mean levels. A carrier counts as spread if under about half of it lies in a sphere of 15 atoms' volume. So small a cell can't hold a shallow, hydrogen-like state. A state with no unpaired electron is spin-restricted. Each method has its own state of each charge, which is the lowest that it found, except that one with a spread carrier has to be 0.7 eV lower to count, and one with a carrier trapped elsewhere 0.5 eV. Charges that weren't tried can be lower, as the film itself can trap further carriers. A bond is any contact within 0.45 Å of the covalent radii's sum that no third atom bridges at over 80°. Formation energies have the Fermi level at the method's own valence edge, and exchange atoms with H₂ molecules. They leave out what the glass itself gained, where undoing the defect shows a gain. An atom's spin or share is that in its Voronoi cell.", "charges_tried": ["+1", "0", "−1"], "site": "6 of 6", "place_angstrom": [4.56, 4.58, 6.42], "the_host_cells_atoms_by_number_of_bonds_in_r2scan": {"Al": {"4": 51, "5": 3}, "N": {"3": 1, "4": 49, "5": 4}}, "structure_before_relaxing_made_from_the_r2scan_host": {"lattice_angstrom": [[10.345, -0.01, -0.03], [-0.01, 10.449, 0.136], [-0.03, 0.136, 10.866]], "positions_angstrom": {"Al1": [2.64, 5.75, 8.43], "Al2": [3.62, 6.28, 2.15], "Al3": [2.04, 7.48, 6.22], "Al4": [5.3, 8.12, 1.53], "Al5": [7.94, 7.96, 10.66], "Al6": [5.84, 3.14, 5.08], "Al7": [6.92, 2.48, 2.46], "Al8": [7.65, 4.36, 9.12], "Al9": [6.53, 1.86, 7.75], "Al10": [9.34, 6.82, 5.36], "Al11": [10.36, 9.59, 3.05], "Al12": [4.44, 0.67, 1.73], "Al13": [5.62, 0.11, 3.79], "Al14": [2.45, 4.37, 10.92], "Al15": [2.85, 9.92, 7.93], "Al16": [1.67, 7.42, 3.79], "Al17": [7.8, 7.5, 7.73], "Al18": [8.33, 1.03, 4.96], "Al19": [0.64, 2.03, 5.98], "Al20": [1.8, 2.66, 8.92], "Al21": [5.23, 5.73, 10.55], "Al22": [6.14, 2.59, 10.86], "Al23": [9.36, 6.73, 2.47], "Al24": [0.4, 8.05, 8.86], "Al25": [0.54, 1.56, 3.34], "Al26": [3.15, 2.39, 3.88], "Al27": [5.68, 9.65, 6.61], "Al28": [4.69, 4.04, 8.49], "Al29": [10.06, 10.11, 10.99], "Al30": [8.53, 9.84, 7.49], "Al31": [0.27, 9.4, 5.95], "Al32": [2.78, 9.32, 10.89], "Al33": [9.11, 4.09, 4.35], "Al34": [3.48, 5.15, 5.01], "Al35": [10.17, 5.59, 10.41], "Al36": [7.68, 0.61, 10.3], "Al37": [5.56, 6.44, 7.21], "Al38": [9.65, 2.34, 0.02], "Al39": [3.6, 1.76, 6.74], "Al40": [4.8, 7.65, 4.52], "Al41": [7.97, 4.5, 6.61], "Al42": [4.19, 0.7, 9.64], "Al43": [6.62, 5.7, 3.8], "Al44": [1.18, 4.6, 2.5], "Al45": [5.08, 8.02, 9.23], "Al46": [2.92, 10.09, 4.82], "Al47": [0.63, 4.9, 7.14], "Al48": [1.4, 7.38, 0.96], "Al49": [4.95, 3.97, 2.18], "Al50": [7.71, 8.61, 4.57], "Al51": [1.81, 1.55, 1.06], "Al52": [8.36, 4.76, 1.29], "Al53": [7.67, 10.29, 2.05], "Al54": [9.46, 1.95, 8.0], "N55": [5.98, 4.13, 9.87], "N56": [0.46, 7.91, 2.46], "N57": [3.27, 7.87, 1.24], "N58": [9.7, 2.33, 4.52], "N59": [6.03, 7.5, 10.78], "N60": [3.22, 0.49, 0.4], "N61": [3.07, 8.22, 4.76], "N62": [5.84, 9.87, 2.08], "N63": [0.7, 6.13, 8.79], "N64": [7.28, 4.28, 4.94], "N65": [0.55, 7.65, 5.19], "N66": [1.05, 10.38, 4.45], "N67": [7.84, 1.72, 0.98], "N68": [8.13, 6.94, 3.87], "N69": [2.37, 2.3, 5.52], "N70": [3.87, 0.68, 3.49], "N71": [0.99, 8.83, 10.5], "N72": [4.44, 6.21, 8.76], "N73": [2.98, 4.07, 9.14], "N74": [9.6, 5.1, 5.93], "N75": [1.31, 5.5, 0.75], "N76": [8.6, 8.37, 6.25], "N77": [0.31, 0.53, 1.61], "N78": [4.03, 4.94, 0.94], "N79": [1.45, 8.81, 7.45], "N80": [6.04, 1.22, 9.56], "N81": [8.82, 8.44, 8.93], "N82": [5.07, 6.1, 5.5], "N83": [7.96, 3.04, 7.82], "N84": [8.89, 6.48, 0.65], "N85": [5.23, 2.29, 1.53], "N86": [1.81, 2.74, 2.59], "N87": [3.94, 10.38, 6.47], "N88": [1.17, 2.86, 10.68], "N89": [6.04, 8.19, 7.69], "N90": [8.58, 10.01, 3.69], "N91": [6.69, 1.64, 4.13], "N92": [2.9, 1.29, 8.42], "N93": [3.86, 9.33, 9.39], "N94": [2.34, 5.64, 6.58], "N95": [5.27, 6.83, 2.89], "N96": [7.3, 5.74, 7.82], "N97": [5.13, 2.9, 6.97], "N98": [8.31, 9.46, 0.56], "N99": [9.69, 4.82, 2.73], "N100": [4.41, 3.75, 4.01], "N101": [9.81, 0.56, 6.61], "N102": [7.1, 0.41, 6.77], "N103": [9.38, 1.06, 9.64], "N104": [6.82, 4.38, 2.23], "N105": [5.96, 9.05, 4.88], "N106": [8.92, 4.17, 10.49], "N107": [0.53, 3.06, 7.61], "N108": [2.39, 5.72, 3.46], "H109": [4.56, 4.58, 6.42]}}, "gap_in_hse06_ev": 3.47, "gap_in_r2scan_ev": 2.75, "levels": [{"charges": "+1/0", "above_valence_edge_in_hse06_ev": 3.04, "below_conduction_edge_in_hse06_ev": 0.42, "above_valence_edge_in_r2scan_ev": 2.43, "notes_on_hse06": ["Here a carrier lies mainly on the film's atoms beyond the defect's first neighbours at charge 0, in a trap that the film has anyway or that the defect made."]}, {"charges": "0/−1", "above_valence_edge_in_hse06_ev": 2.27, "below_conduction_edge_in_hse06_ev": 1.2, "above_valence_edge_in_r2scan_ev": 1.67, "notes_on_hse06": ["Here a carrier lies mainly on the film's atoms beyond the defect's first neighbours at charge 0, in a trap that the film has anyway or that the defect made."]}, {"charges": "+1/−1", "above_valence_edge_in_hse06_ev": 2.66, "below_conduction_edge_in_hse06_ev": 0.81, "above_valence_edge_in_r2scan_ev": 2.05}], "states_in_hse06": [{"charge": "+1", "unpaired_electrons": 0, "carriers": "on or beside the defect", "lowest_of_the_charges_tried_at_fermi_levels": "below 2.66 eV", "formation_energy_in_hse06_ev": -2.49, "formation_energy_in_r2scan_ev": -1.85, "correction_included_in_hse06_ev": 0.21, "bonds_of_the_added_H": "N at 1.02 Å", "unpaired_electrons_tried_in_either_method": [0], "starts": {"HSE06": 1, "r²SCAN": 14}, "largest_force_ev_per_angstrom": 0.043, "relaxed_positions_of_atoms_that_moved_over_0.15_angstrom": {"Al34": [3.3, 5.01, 5.07], "Al37": [5.49, 6.47, 7.39], "Al43": [6.81, 5.7, 3.49], "N69": [2.39, 2.47, 5.52], "N82": [4.87, 6.07, 5.7], "H109": [5.67, 5.5, 5.4]}}, {"charge": "0", "unpaired_electrons": 1, "carriers": "some trapped elsewhere in the film", "formation_energy_in_hse06_ev": 0.56, "formation_energy_in_r2scan_ev": 0.58, "bonds_of_the_added_H": "N at 1.02 Å", "shortest_new_or_shortened_unbridged_contacts_between_the_films_cations": ["Al28–Al37 at 2.62 Å"], "atoms_with_most_spin": [{"atom": "Al28", "spin": 0.36, "from_the_added_atom_angstrom": 3.4, "bonds": "N at 1.88, N at 1.95, N at 1.95, Al at 2.62 Å"}, {"atom": "Al37", "spin": 0.2, "from_the_added_atom_angstrom": 2.2, "bonds": "N at 1.89, N at 1.93, N at 1.95, N at 2.02, Al at 2.62 Å"}], "other_minima": [{"uncorrected_energy_over_this_in_hse06_ev": 1.51, "unpaired_electrons": 1, "carriers": "on or beside the defect"}], "unpaired_electrons_tried_in_either_method": [1], "starts": {"HSE06": 2, "r²SCAN": 15}, "largest_force_ev_per_angstrom": 0.025, "relaxed_positions_of_atoms_that_moved_over_0.15_angstrom": {"Al28": [4.72, 3.95, 8.33], "Al34": [3.34, 5.08, 5.06], "Al37": [5.4, 6.33, 7.49], "Al43": [6.8, 5.7, 3.51], "N72": [4.21, 6.5, 9.02], "N82": [4.88, 6.14, 5.68], "N97": [5.16, 2.73, 6.88], "H109": [5.67, 5.54, 5.43]}}, {"charge": "−1", "unpaired_electrons": 0, "lowest_of_the_charges_tried_at_fermi_levels": "above 2.66 eV", "formation_energy_in_hse06_ev": 2.83, "formation_energy_in_r2scan_ev": 2.25, "correction_included_in_hse06_ev": 0.18, "bonds_of_the_added_H": "Al at 1.55, Al at 1.64 Å", "unpaired_electrons_tried_in_either_method": [0], "starts": {"HSE06": 1, "r²SCAN": 14}, "largest_force_ev_per_angstrom": 0.004, "relaxed_positions_of_atoms_that_moved_over_0.15_angstrom": {"Al28": [4.71, 3.84, 8.36], "Al37": [5.45, 6.34, 7.29], "N72": [4.27, 6.48, 8.93], "N97": [5.17, 2.62, 6.9], "H109": [4.78, 4.85, 7.19]}}]}